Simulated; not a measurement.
{"material": "P6₃/mmc Ru(0001) on P6₂22 NbSi₂(0001)", "family": "joints between two conductors", "design": {"substrate": "NbSi2", "film": "Ru", "fit": 1}, "method": "One abrupt interface between two stoichiometric slabs in vacuum, at 0 K, with the film strained to the substrate. Indices are on the axes of each space group's standard setting. Each crystal was relaxed beforehand in r²SCAN+rVV10 in VASP. The learned potential PET-MAD ranked its faces and endings, and with D3 chose the arrangement, and but for magnetic metals and some other magnets set the film's thinning and inner displacements and each slab's far face, which DFT holds as they are. r²SCAN+rVV10 in our DFT code (PAW, 480 eV, dipole correction) relaxed up to 6 Å on each side of the interface, and the same atoms of each slab alone, for up to three pairs of endings. The values are those of the pair with the highest work of separation less the cost of its two cuts, which is the potential's less what the bare slabs gain in DFT.", "check_against_measurements": {"summary": "The works were compared with published values for 30 pairs. The 6 pairs of solid elements, whose values rest on estimated surface energies, were 0.27 J/m² off (root mean square), but the 24 of a metal on a carbide, nitride or boride, mostly measured as liquid drops and then raised by 28% (the median by which the solid metals' calculated surface energies exceed their liquids' measured surface tensions), were 1.3 J/m² too high on average, and their differences hardly beat predicting none (1.15 against 1.26 J/m²). The work functions of 41 faces, nearly all of elements, were 0.31 eV off, and 0.11 eV too low on average. Works between other compounds, and the distance, are unchecked. About a fifth of the library was added after this comparison: most of its magnets, ordered alloys and semimetals, every crystal of over 24 atoms, and those with Pr, Nd or a noble gas.", "properties": {"work of separation": {"bar": "missed, with an error in a change of 1.18 J/m², against a bar of 0.45 and 1.44 for predicting no change", "least_change_taken_as_resolved": "1.45 J/m²"}, "contact potential": {"bar": "missed, with an error in a change of 0.41 eV, against a bar of 0.30 and 0.82 for predicting no change", "least_change_taken_as_resolved": "0.45 eV"}}}, "warnings": ["Nothing tests how far the two crystals would react in time, or whether this interface could be grown. Other faces, endings or oxygen contents can give very different values."], "substrate": {"formula": "NbSi2", "space_group": "P6_222", "lattice_lengths_A": [4.785, 4.785, 6.576], "face": "(0001)", "cells_in_the_ending": 1, "outer_planes_before_relaxing": "NbSi₂, NbSi₂ at 2.2 Å", "on_the_relaxed_bare_face": "each element's outermost atom lies at a depth of 0.0 Å for Si and 0.1 Å for Nb", "bare_work_function_eV": 4.09}, "film": {"formula": "Ru", "space_group": "P6_3/mmc", "lattice_lengths_A": [2.699, 2.699, 4.267], "face": "(0001)", "cells_in_the_ending": 1, "outer_planes_before_relaxing": "Ru, Ru at 2.1 Å", "note": "The lattice lengths are the unstrained crystal's, and the bare levels the strained film's.", "bare_work_function_eV": 5.05}, "fit": "3 cells of Ru(0001) on 1 of NbSi₂(0001), with [01-10] along [11-20], in 19.8 Å² and 36 atoms; the film is strained by +2.3% and +2.3% in the plane and −1.0% along its normal", "values": {"work_of_separation_J_per_m2": 5.53, "shortest_distance_across_A": 2.48, "contact_potential_eV": 0.96}, "standard_errors": {}, "definitions": {"work_of_separation_J_per_m2": "The energy to part the interface into two relaxed slabs, with the film still strained.", "shortest_distance_across_A": "The shortest distance between an atom of the substrate and one of the film.", "contact_potential_eV": "The film's work function less the substrate's, on the bare faces that join."}, "search": ["the learned potential PET-MAD, with D3's dispersion, relaxed 32 placings, and has a work of separation of 5.69 J/m² for this one", "NbSi₂ ends, before relaxing and in one cell of its face, in NbSi₂, NbSi₂ at 2.2 Å", "Ru ends, before relaxing and in one cell of its face, in Ru, Ru at 2.1 Å"], "other_endings": [], "bonding": "shortest distance across 2.48 Å (Ru–Si, the film's atom first); contacts within 1.17 times their covalent radii and 0.7 Å of both atoms' shortest: Ru–Si 30.3 per nm² at 2.48–2.58 Å, Ru–Nb 15.1 per nm² at 2.70–2.76 Å", "structure": {"cell_A": [[4.785, 0.0, 0.0], [-2.392, 4.144, 0.0], [0.0, 0.0, 38.4]], "symbols": "Nb Si Si Nb Si Si Nb Si Si Nb Si Si Nb Si Si Nb Si Si Ru Ru Ru Ru Ru Ru Ru Ru Ru Ru Ru Ru Ru Ru Ru Ru Ru Ru", "substrate_atoms": 18, "positions_from_the_learned_potential_A": [[2.39, 0.0, 7.55], [2.45, 2.78, 7.49], [-0.06, 1.37, 7.49], [1.19, 2.07, 9.68], [-1.25, 3.49, 9.67], [3.64, 0.66, 9.67], [-1.2, 2.07, 11.85], [1.25, 3.49, 11.86], [1.15, 0.66, 11.85], [0.0, 4.14, 14.03], [2.39, 2.82, 14.04], [-0.0, 1.32, 14.04], [1.2, 2.07, 16.24], [-1.24, 3.51, 16.2], [3.64, 0.62, 16.21], [3.58, 2.07, 18.29], [1.16, 3.45, 18.51], [1.17, 0.69, 18.51], [1.11, 3.44, 30.91], [2.7, 0.68, 28.89], [1.11, 3.44, 26.76], [2.7, 0.68, 24.67], [1.11, 3.44, 22.57], [2.7, 0.67, 20.44], [1.11, 0.68, 30.91], [0.31, 2.06, 28.89], [1.11, 0.68, 26.76], [0.31, 2.06, 24.66], [1.11, 0.67, 22.57], [0.32, 2.06, 20.48], [3.5, 2.06, 30.91], [2.7, 3.44, 28.89], [3.5, 2.06, 26.76], [2.7, 3.44, 24.67], [3.49, 2.06, 22.55], [2.7, 3.45, 20.44]], "relaxed_positions_A": [[2.39, 0.0, 7.55], [2.45, 2.78, 7.49], [-0.06, 1.37, 7.49], [1.19, 2.07, 9.68], [-1.25, 3.49, 9.67], [3.64, 0.66, 9.67], [-1.2, 2.07, 11.85], [1.25, 3.49, 11.86], [1.15, 0.66, 11.85], [0.0, 4.14, 14.04], [2.39, 2.81, 14.06], [0.0, 1.33, 14.06], [1.2, 2.07, 16.29], [-1.26, 3.51, 16.22], [3.66, 0.64, 16.22], [3.58, 2.07, 18.32], [1.15, 3.45, 18.58], [1.18, 0.7, 18.58], [1.09, 3.46, 30.99], [2.69, 0.7, 28.96], [1.09, 3.46, 26.83], [2.69, 0.7, 24.72], [1.09, 3.46, 22.64], [2.69, 0.71, 20.54], [1.09, 0.7, 30.99], [0.3, 2.08, 28.96], [1.09, 0.7, 26.83], [0.29, 2.08, 24.72], [1.09, 0.69, 22.64], [0.28, 2.06, 20.57], [3.49, 2.08, 30.99], [2.69, 3.46, 28.96], [3.49, 2.08, 26.83], [2.69, 3.46, 24.72], [3.47, 2.08, 22.63], [2.69, 3.43, 20.53]], "largest_force_eV_per_A": 0.03}, "run_times": ["structure search with the learned potential PET-MAD and D3 (36 atoms): 65 s on 16 vCPUs (AMD EPYC).", "r²SCAN+rVV10 relaxation of a slab in our DFT code, 3 runs (18 to 36 atoms): 29 to 48 s each on 16 vCPUs (AMD EPYC, Intel Xeon).", "r²SCAN+rVV10 single point of a slab in our DFT code, 3 runs (18 to 36 atoms): 25 to 63 s each on 16 vCPUs (AMD EPYC, Intel Xeon)."]}